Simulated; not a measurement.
{"conductor": "Cu (fcc)", "grain_boundary": "asymmetric 26.5° boundary (7 -12 4)/(-13 -6 2) (Σ19)", "series": ["Asymmetric high-angle grain boundaries in Cu (fcc)", "The asymmetric 26.5° boundary (7 -12 4)/(-13 -6 2) (Σ19) in cubic conductors"], "method_of_the_energies": "Plane-wave PAW DFT in our DFT code, at 0 K, without vibrations or spin–orbit coupling. The periodic cell has 238 atoms, and two boundaries about 15 Å apart, which an inversion makes alike. r²SCAN relaxed its atoms (to 0.015 eV/Å, on a coarser mesh, and without the program's test for saddles) and its third vector. The energies are single points on a mesh of 104 k-points in the whole zone, in 2 layers along the normal, with a Gaussian smearing of 0.15 eV extrapolated to none, and with the search for lower electronic states on. Those in PBEsol and RPBE are on r²SCAN's structures, scaled evenly to each method's own bulk volume. The plane waves fade out smoothly around 450 eV in r²SCAN, 450 eV in PBEsol and 450 eV in RPBE. The boundary's energy is the excess over the perfect crystal, on the same k-points in the plane, so that much of their error cancels.", "method_of_the_resistance": "Landauer transmission at zero bias between two semi-infinite perfect crystals, from plane-wave PAW DFT in our DFT code, in r²SCAN, PBEsol and LAK (the meta-GGA of Lebeda, Aschebrock and Kümmel), all on one structure. The junction's potential comes from a slab of 361 atoms, with about 15 Å or more of each crystal, k-points that span 38 Å or more, a Gaussian smearing of 0.1 eV and no search for lower electronic states. Each crystal's potential comes from a bulk run of its own. The plane waves fade out smoothly around 450 eV in r²SCAN, 360 eV in PBEsol and 570 eV in LAK. The conductance per area, G, is averaged over the electrons' energies at 300 K, with the atoms at rest, and is summed over 50 inequivalent k-points in r²SCAN, on a fixed mesh of 16×6. With G₁ and G₂ the perfect crystals' ballistic conductances, the specific resistance is 1/G − (1/G₁ + 1/G₂)/2, a formula that takes the arriving electrons' directions to be randomised. 1 fΩ m² is 10⁻¹⁵ Ω m². The junction is one boundary of the periodic cell, cut midway to the next on each side, and not relaxed again. The program's second, refined self-consistent run was left out.", "structure_found_by": "Learned potentials only proposed the structures. 2 independent searches, and one more from their best, made 1,412 trials on the learned NEP89 and PET-MAD-XS, many with annealing, that varied the grains' slide and the boundary's number of atoms. The learned PET-MAD ranked the best. r²SCAN relaxed 5 candidates, and this is the lowest that ended soundly, as the relaxation's mesh ranked them. No larger repeat was tried, and the search kept the boundary to a layer about 10 Å thick.", "tests": "These tests began from our usual meshes, which have a single layer of k-points along the normal. We tested one randomly drawn high-angle boundary in each of nine conductors, in r²SCAN. Grains about 1.7 times as thick changed the energy by at most 3%. Outside MoSi2, they changed the resistance by 4% in Cu and by under 2% in the rest. In six, 18 Å of each crystal in place of 11, and a finer sum over k-points, each changed the resistance by under 1%. MoSi2's changed by 7% with a longer slab and by 2% with a finer sum. Searches twice as long, from other seeds, changed the energy by at most 1.9% for eight boundaries in elemental metals and eight in compounds, but two of their resistances by 5 and 9%. For one boundary each in CoAl, RhAl, IrAl, NiSi and NiSi2, 22 Å of each crystal in place of 15 changed the resistance by at most 0.4%, though a crystal's potential had strayed by up to 0.5 eV. On 15 ordered grain boundaries in 11 conductors, 25 Å of each crystal in the slab changed the resistance by at most 0.5%. As a second code, SIESTA with TBtrans repeated 21 of our smaller general boundaries and faults in PBEsol, on the same structures and by the same formula. Of those, 9 had guests, and all were drawn at random. Our DFT code's whole resistance differed from SIESTA's by a median 0.9%, and by at most 19%.", "lab_check": "This method missed its lab check. As a share of what measured polycrystals show for each boundary crossed, which is itself uncertain by up to twofold, the median resistance of three to five clean general boundaries was about 110% in Al, 30% in Cu and 30% in Ni. Against less certain measurements it was about 110% in Ag, 50% in Au and 90% in Mo. In Zn the search gave too few boundaries to compare. Earlier studies by this method missed too, as real boundaries in bulk metals resisted more than the calculated ones. These energies haven't been compared with measurements.", "geometry": {"chosen": "At random, from the boundaries with unlike planes on the two sides that fit a small periodic cell, are turned by over 15° and lie over 10° from a symmetric one, leaving out those near Σ3 to Σ11. It stands for a general boundary, but isn't a draw from a real film's.", "lower grain": {"plane": "(7 -12 4)", "along_x": "[0 -1 -3]"}, "upper grain": {"plane": "(-13 -6 2)", "along_x": "[0 -1 -3]"}, "disorientation_deg": 26.5, "that_smallest_equivalent_rotation's_axis_from_the_boundary's_normal_deg": 22, "sigma": 19, "largest_strain_of_either_grain_in_the_plane_percent": 0.0, "r²SCAN_lattice_constants_A": [3.576, 3.576, 3.576]}, "doubts": ["Some of these results are doubtful; see the notes after them."], "energy_J_m2": {"r²SCAN": 0.99, "PBEsol": 1.04, "RPBE": 0.81}, "resistance": {"r²SCAN": {"specific_resistance_fOhm_m2": 0.187, "conductance_per_fOhm_m2": 0.9448, "perfect_crystal's_ballistic_conductance_per_fOhm_m2": {"lower grain": 1.14, "upper grain": 1.15}, "percent_of_channels_reflected": {"lower grain": 17.3, "upper grain": 17.9}, "percent_that_must_reflect_for_want_of_a_channel_at_the_same_wavevector_of_this_cell": {"lower grain": 2.0, "upper grain": 3.0}, "change_in_the_resistance_on_every_other_k_point_percent": -1.1}, "PBEsol": {"specific_resistance_fOhm_m2": 0.186, "conductance_per_fOhm_m2": 0.9465, "perfect_crystal's_ballistic_conductance_per_fOhm_m2": {"lower grain": 1.14, "upper grain": 1.15}, "percent_of_channels_reflected": {"lower grain": 17.3, "upper grain": 18.0}, "percent_that_must_reflect_for_want_of_a_channel_at_the_same_wavevector_of_this_cell": {"lower grain": 2.0, "upper grain": 3.0}, "change_in_the_resistance_on_every_other_k_point_percent": -0.9}, "LAK": {"specific_resistance_fOhm_m2": 0.19, "conductance_per_fOhm_m2": 0.9398, "perfect_crystal's_ballistic_conductance_per_fOhm_m2": {"lower grain": 1.14, "upper grain": 1.15}, "percent_of_channels_reflected": {"lower grain": 17.6, "upper grain": 18.1}, "percent_that_must_reflect_for_want_of_a_channel_at_the_same_wavevector_of_this_cell": {"lower grain": 2.0, "upper grain": 3.0}, "change_in_the_resistance_on_every_other_k_point_percent": -1.0}}, "its_range_across_methods_as_percent_of_their_mean": 2.0, "resistivity_that_one_such_boundary_across_a_line_every_10_nm_would_add_uOhm_cm": {"r²SCAN": 1.87, "PBEsol": 1.86, "LAK": 1.9}, "resistance_over_that_of_a_wall_that_scatters_every_electron_at_random": {"r²SCAN": 0.21, "PBEsol": 0.21, "LAK": 0.22}, "another_form_of_this_boundary": {"about": "In r²SCAN, the next form, as the relaxation's mesh ranked them.", "energy_J_m2": 1.01, "specific_resistance_fOhm_m2": 0.199}, "the_boundary": {"about": "In r²SCAN, against the perfect crystal with as many atoms. An atom is disturbed if its dozen or so nearest neighbours lie, as a root mean square, over 0.25 Å from their places on either side.", "repeat's_area_A2": 92.4, "excess_volume_A3_per_A2": 0.22, "disturbed_atoms_per_nm2": 40.0, "thickness_of_their_layer_A": 4.5, "change_in_pairs_within_3.05_A_per_nm2": {"Cu–Cu": -10.8}, "shortest_distances_A": {"Cu–Cu": {"here": 2.3, "in_the_bulk": 2.53}}, "roomiest_hole's_distance_to_its_atoms_A": {"here": 1.99, "in_the_bulk": 1.79}}, "structure": {"repeat_in_the_plane_A": [[5.6536, 0.0, 0.0], [1.1307, 16.3466, 0.0]], "lower_crystal": {"fills_the_heights_below_A": 0.0, "vectors_A": [[-5.6536, 0.0, 0.0], [-1.1307, -16.3466, 0.0], [2.8268, 6.0615, 0.1237]], "atoms_A": [["Cu", 1.979, 5.143, -0.062]]}, "atoms_between_A": [["Cu", 4.775, 11.197, 0.07], ["Cu", 0.85, 0.897, 0.112], ["Cu", 3.686, 6.986, 0.37], ["Cu", 2.535, 2.705, 0.422], ["Cu", 6.501, 13.081, 0.534], ["Cu", 5.346, 8.797, 0.676], ["Cu", 4.241, 4.567, 0.855], ["Cu", 2.559, 14.935, 0.905], ["Cu", 1.38, 10.641, 1.006], ["Cu", 3.121, 0.364, 1.202], ["Cu", 5.965, 6.462, 1.304], ["Cu", 4.804, 2.151, 1.43], ["Cu", 3.099, 12.526, 1.48], ["Cu", 1.992, 8.281, 1.673], ["Cu", 0.857, 4.014, 1.776], ["Cu", 4.805, 14.366, 1.976], ["Cu", 3.633, 10.066, 1.992], ["Cu", 6.495, 16.203, 2.282], ["Cu", 2.556, 5.878, 2.316], ["Cu", 5.316, 11.931, 2.381], ["Cu", 1.447, 1.627, 2.486], ["Cu", 3.103, 3.423, 2.743], ["Cu", 4.19, 7.705, 2.796], ["Cu", 1.433, 13.865, 2.84], ["Cu", 5.891, 9.513, 2.978], ["Cu", 4.832, 5.342, 3.133], ["Cu", 1.92, 11.363, 3.281], ["Cu", 3.139, 15.673, 3.306], ["Cu", 0.91, 7.227, 3.641], ["Cu", 3.693, 1.108, 3.68], ["Cu", 5.372, 2.896, 3.681], ["Cu", 3.615, 13.266, 3.92], ["Cu", 1.39, 4.699, 4.108], ["Cu", 2.508, 9.008, 4.149], ["Cu", 4.137, 10.785, 4.279], ["Cu", 5.296, 15.165, 4.473], ["Cu", 5.902, 12.749, 4.576], ["Cu", 0.363, 0.662, 4.607], ["Cu", 2.037, 2.425, 4.889], ["Cu", 3.677, 4.263, 4.921], ["Cu", 2.916, 6.618, 5.097], ["Cu", 4.753, 8.376, 5.166], ["Cu", 1.888, 14.643, 5.208], ["Cu", 6.288, 10.335, 5.211], ["Cu", 5.522, 6.047, 5.378], ["Cu", 2.356, 11.932, 5.575], ["Cu", 2.472, 0.014, 5.876], ["Cu", 5.517, 3.324, 6.004], ["Cu", 1.348, 8.289, 6.247], ["Cu", 4.532, 11.945, 6.357], ["Cu", 1.914, 4.463, 6.504], ["Cu", 4.645, 1.031, 6.515], ["Cu", 3.402, 9.744, 6.678], ["Cu", 6.522, 13.173, 6.866], ["Cu", 3.257, 13.953, 7.042], ["Cu", 4.177, 5.283, 7.085], ["Cu", 1.377, 1.916, 7.178], ["Cu", 5.325, 15.14, 7.414], ["Cu", 0.819, 6.332, 7.536], ["Cu", 6.095, 10.641, 7.55], ["Cu", 3.6, 2.987, 7.637], ["Cu", 3.124, 7.364, 7.697], ["Cu", 1.958, 15.949, 7.82], ["Cu", 2.609, 11.741, 8.036], ["Cu", 5.313, 8.393, 8.165], ["Cu", 5.915, 4.002, 8.314], ["Cu", 3.054, 0.682, 8.455], ["Cu", 4.862, 12.766, 8.591], ["Cu", 2.022, 9.322, 8.751], ["Cu", 2.518, 5.054, 8.829], ["Cu", 5.316, 1.666, 8.954], ["Cu", 1.467, 13.789, 9.044], ["Cu", 4.258, 10.394, 9.243], ["Cu", 4.785, 6.098, 9.287], ["Cu", 3.688, 14.77, 9.401], ["Cu", 1.956, 2.703, 9.539], ["Cu", 1.425, 7.109, 9.732], ["Cu", 0.891, 11.426, 9.847], ["Cu", 5.921, 15.758, 9.851], ["Cu", 4.212, 3.731, 10.065], ["Cu", 3.69, 8.103, 10.144], ["Cu", 1.375, 0.405, 10.325], ["Cu", 3.14, 12.453, 10.363], ["Cu", 0.829, 4.776, 10.613], ["Cu", 5.938, 9.115, 10.613], ["Cu", 3.648, 1.417, 10.856], ["Cu", 5.395, 13.48, 10.861], ["Cu", 3.111, 5.8, 11.111], ["Cu", 2.563, 10.118, 11.133], ["Cu", 1.996, 14.489, 11.323], ["Cu", 0.258, 2.441, 11.365], ["Cu", 5.381, 6.824, 11.581], ["Cu", 4.818, 11.142, 11.647], ["Cu", 4.233, 15.493, 11.759], ["Cu", 2.53, 3.469, 11.902], ["Cu", 1.99, 7.836, 12.042], ["Cu", 1.428, 12.168, 12.181], ["Cu", 5.356, 0.15, 12.234], ["Cu", 4.798, 4.494, 12.426], ["Cu", 4.25, 8.84, 12.509], ["Cu", 3.687, 13.188, 12.686], ["Cu", 1.958, 1.163, 12.724], ["Cu", 1.417, 5.52, 12.938], ["Cu", 0.853, 9.854, 12.993], ["Cu", 5.94, 14.208, 13.171], ["Cu", 4.227, 2.18, 13.233], ["Cu", 3.686, 6.54, 13.429], ["Cu", 3.115, 10.869, 13.502], ["Cu", 2.543, 15.219, 13.642], ["Cu", 0.841, 3.202, 13.749], ["Cu", 5.946, 7.555, 13.905], ["Cu", 5.375, 11.889, 14.014], ["Cu", 4.796, 16.23, 14.109], ["Cu", 3.11, 4.224, 14.271], ["Cu", 2.55, 8.567, 14.377], ["Cu", 1.981, 12.911, 14.525], ["Cu", 0.271, 0.897, 14.595], ["Cu", 5.38, 5.246, 14.784], ["Cu", 4.808, 9.58, 14.857]], "upper_crystal": {"fills_the_heights_above_A": 14.938, "vectors_A": [[5.6536, 0.0, 0.0], [1.1307, 16.3466, 0.0], [-0.5654, 4.3408, 0.1237]], "atoms_A": [["Cu", 4.806, 9.584, 14.877]]}}, "notes_on_the_results": {"doubts": ["Atoms in the middle between the two boundaries lie up to 0.2 Å from the crystal's sites, so the junction is strained where it meets the perfect crystals, and a longer cell may give other values.", "In r²SCAN another form, within 0.02 J/m² of this one, resists 7% more.", "In r²SCAN and PBEsol: a crystal's potential in the slab strays from its bulk's by over 0.15 eV somewhere, so the slab may be too short."]}, "run_times": ["r²SCAN relaxation of the bulk, in our DFT code (1 atoms): 6 s on 16 vCPUs (AMD EPYC).", "search for the boundary's low forms, on the learned potentials NEP89, PET-MAD-XS and PET-MAD, 3 runs: 2,153 to 2,204 s each on 32 vCPUs (AMD EPYC).", "r²SCAN relaxation of a form of the boundary, in our DFT code, 5 runs (234 to 238 atoms): 42 to 63 s each on one H100.", "r²SCAN single points of the grains' perfect crystals, in our DFT code (1 atoms): 25 s on 16 vCPUs (AMD EPYC).", "r²SCAN single point of the bicrystal, in our DFT code, 2 runs (234 to 238 atoms): 169 s each on one H100.", "r²SCAN single points of the grains' perfect crystals, in our DFT code (1 atoms): 24 s on one H100.", "PBEsol relaxation of the bulk, in our DFT code (1 atoms): 6 s on 16 vCPUs (AMD EPYC).", "PBEsol single point of the bicrystal, in our DFT code (238 atoms): 125 s on one H100.", "PBEsol single points of the grains' perfect crystals, in our DFT code (1 atoms): 16 s on one H100.", "RPBE relaxation of the bulk, in our DFT code (1 atoms): 6 s on 16 vCPUs (AMD EPYC).", "RPBE single point of the bicrystal, in our DFT code (238 atoms): 134 s on one H100.", "RPBE single points of the grains' perfect crystals, in our DFT code (1 atoms): 16 s on one H100.", "r²SCAN transmission in our DFT code, 2 runs (359 to 361 atoms): 192 to 206 s each on one H100.", "PBEsol transmission in our DFT code (361 atoms): 175 s on one H100.", "LAK transmission in our DFT code (361 atoms): 250 s on one H100."]}